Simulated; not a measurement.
{"formula": "MnInCrO4", "space_group": "Imma", "property": "Bader charges", "method": {"name": "r²SCAN+U (U = 1.7 eV on Mn and 1 eV on Cr), with Bader's analysis of the density", "program": "our DFT code", "known_error": "In our tests on over 100 crystals, our DFT code's and VASP's mean charges of an element differed by 0.01 e in the median, and by about 0.3 e at most, in perchlorates, where our DFT code's match a calculation with all the electrons."}, "notes": ["A Bader charge is not an oxidation state: in a salt it's usually smaller, and in an alloy it also counts how the atoms share the space.", "Our own script averages the atoms' charges, and gives any maximum of the density on a bond between two like atoms of a non-metal or metalloid to those atoms.", "The remaining notes are on the crystal's structure and ground state.", "In our tests on oxides, the gap in r²SCAN with a U missed measured ones by 0.5 eV on average, and was about as often too wide as too narrow.", "r²SCAN+U can choose the wrong magnetic order, or give one to a crystal that really has none."], "structure": {"cell": {"a": 6.075, "b": 6.29, "c": 8.777}, "sites": [["Mn", "4e", 0, 0.25, 0.6263], ["In", "4a", 0, 0, 0], ["Cr", "4c", 0.25, 0.25, 0.25], ["O", "8h", 0, 0.0344, 0.247], ["O", "8i", 0.2393, 0.25, 0.021]], "relaxed_in": "r²SCAN+U (U = 1.7 eV on Mn and 1 eV on Cr)", "starting_structure": "a calculated one from the Alexandria database"}, "values": {"mean_charges_e": {"Mn": 1.5, "In": 1.93, "Cr": 1.86, "O": -1.32}, "mean_basin_volumes_Å3": {"Mn": 12.6, "In": 11.3, "Cr": 7.9, "O": 13.0}}, "ground_state": {"method": "r²SCAN+U", "program": "our DFT code", "energy_above_hull_meV_per_atom": 36, "magnetic_order": "antiferromagnetic"}, "run_times": {"this_property": ["Our DFT code, r²SCAN+U single point with Bader charges (28 atoms, 108 k-points, spin-polarised): 63 s on 16 vCPUs (AMD EPYC)."]}}